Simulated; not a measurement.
{"material": "Al0.67Sc0.33N with Y on 8.33% of the cation sites, stress-free", "wanted": "its permittivity, stiffness and piezoelectric constants", "series": ["Wurtzites with 4 Y on cation sites, in a cell of 48 formula units, stress-free: the host changes", "Al0.67Sc0.33N with 4 X on cation sites, in a cell of 48 formula units, stress-free: the element X changes", "Al0.67Sc0.33N with n Y on cation sites, in a cell of 48 formula units, stress-free: the number n changes"], "method": "Plane-wave PAW DFT in our DFT code, at 0 K, in a neutral periodic cell of 48 formula units, Al28Sc16Y4N48, with a smooth cutoff centred at 570 eV (510 in HSE06). Structures were searched with the learned potential PET-MAD, and relaxed on the forces of r²SCAN+rVV10. The cations are in one fixed quasi-random arrangement. The cell's a and c are relaxed, and it keeps its hexagonal shape. Values in r²SCAN, PBEsol, LDA and HSE06 are each relaxed again in that functional, on its own lattice. Gaps are between the last filled and the first empty level on four k-points that include Γ, after a search for lower electronic states. Optical permittivities and Born charges are by perturbation theory, on k-points that our DFT code refines. The ions' harmonic response, the stiffness and the Berry phases are by finite differences on the k-point (¼, ¼, ¼), and in HSE06 on those four points.", "definitions": "Permittivities are relative and at fixed strain, stiffnesses are at fixed field, and piezoelectric constants are the proper ones. All are those of one domain, with no part from moving walls, hopping defects or a change of phase. Axis 3 is c, from a cation to the anion that it bonds along c, and the tensors are averaged about it. d33f = e33/C33 and e31f = e31 − e33·C13/C33 are a clamped film's, kt² = e33²/(e33² + ε₀·ε33·C33), and the sound speed is the longitudinal one at open circuit. The effective polar frequency is that at which one vibration with all the Born charges' strength would give the ions' part of the permittivity. The shifts are means along axis 3, for a field or a strain along it, and linearity is tested only there. Coordinations are Hoppe's effective ones.", "known_errors": ["Mean errors of r²SCAN+rVV10 against measurements at room temperature, with marks that were set beforehand: undoped wurtzites' stiffness, 5% on 15 values (mark 10%); undoped wurtzites' piezoelectric constants, 17% on 6 values (mark 20%); undoped wurtzites' static permittivity, 8% on 5 values (mark 15%); AlScN's stiffness, 5% on 14 values (mark 10%) and 8% on 6 changes with doping (mark 50%); AlScN's piezoelectric constants e, 10% on 11 values (mark 20%) and 22% on 2 changes with doping (mark 50%); AlScN's piezoelectric constants d, 13% on 7 values (mark 30%); d33 in wurtzite alloys other than AlScN, 57% on 4 values (mark 30%), which misses; their gain in d33, 37% on 6 changes with doping (mark 50%); AlN alloys' coupling, 36% on 7 values (mark 30%) and 65% on 2 changes with doping (mark 50%), which misses; AlN alloys' sound speed, 6% on 5 values (mark 7%) and 20% on 3 changes with doping (mark 50%); AlN alloys' static permittivity, 19% on 8 values (mark 20%); wurtzites' optical permittivity, 12% on 11 values (mark 10%) and 37% on 5 changes with doping (mark 50%), which misses.", "For AlN and its alloys alone, the sizes were off by these amounts: static permittivity −35 to +15% (9 values); constants e −13 to +24% (14 values); constants d −22 to +28% (9 values); coupling −4 to +94% (7 values); stiffness −16 to +14% (19 values); optical permittivity −6 to −3% (3 values).", "Most alloys' measured values are films' or resonators', and laboratories differ by up to about half, so that error may not all be the method's. Strained films, GaN's piezoelectric constants and hosts other than AlN, GaN and ZnO weren't checked against measurements.", "Against denser k-meshes, in three alloys, the semilocal permittivities, stiffnesses and e33 moved by 0.2% at most, and the shears' e by under 2%.", "In 8 polar cells VASP, along our DFT code's patterns of shifts, differed on average by 12.6% in the ions' part of ε33, 1.2% in e33 and 0.3% in C33.", "In 12 nitride alloys, the standard deviation between two or three quasi-random arrangements was 0 to 8% in e33, 1 to 12% in d33f and 0 to 5% in ε33."], "phases": {"wurtzite": {"static_permittivity_33": {"r²SCAN+rVV10": 13.94, "r²SCAN": 13.94, "PBEsol": 15.07, "LDA": 14.86, "HSE06": 13.78}, "static_permittivity_11": {"r²SCAN+rVV10": 10.09, "r²SCAN": 10.13, "PBEsol": 10.66, "LDA": 10.48, "HSE06": 9.84}, "optical_permittivity_33": {"r²SCAN+rVV10": 5.4, "r²SCAN": 5.38, "PBEsol": 5.95, "LDA": 5.9, "HSE06": 5.11}, "optical_permittivity_11": {"r²SCAN+rVV10": 5.21, "r²SCAN": 5.19, "PBEsol": 5.68, "LDA": 5.65, "HSE06": 4.93}, "e33_C_per_m2": {"r²SCAN+rVV10": 2.6, "r²SCAN": 2.5, "PBEsol": 2.79, "LDA": 2.93, "HSE06": 2.62}, "e31_C_per_m2": {"r²SCAN+rVV10": -0.74, "r²SCAN": -0.7, "PBEsol": -0.77, "LDA": -0.81, "HSE06": -0.73}, "e15_C_per_m2": {"r²SCAN+rVV10": -0.28, "r²SCAN": -0.26, "PBEsol": -0.27, "LDA": -0.29, "HSE06": -0.26}, "d33_pm_per_V": {"r²SCAN+rVV10": 27.2, "r²SCAN": 25.0, "PBEsol": 37.2, "LDA": 40.2, "HSE06": 27.5}, "d31_pm_per_V": {"r²SCAN+rVV10": -10.2, "r²SCAN": -9.3, "PBEsol": -13.7, "LDA": -14.9, "HSE06": -10.2}, "d15_pm_per_V": {"r²SCAN+rVV10": -2.9, "r²SCAN": -2.8, "PBEsol": -3.0, "LDA": -3.0, "HSE06": -2.7}, "d33f_pm_per_V": {"r²SCAN+rVV10": 13.34, "r²SCAN": 12.72, "PBEsol": 16.28, "LDA": 16.65, "HSE06": 13.58}, "e31f_C_per_m2": {"r²SCAN+rVV10": -2.51, "r²SCAN": -2.35, "PBEsol": -2.9, "LDA": -3.14, "HSE06": -2.52}, "thickness_coupling_kt2_percent": {"r²SCAN+rVV10": 21.9, "r²SCAN": 20.5, "PBEsol": 25.4, "LDA": 27.1, "HSE06": 22.6}, "C33_GPa": {"r²SCAN+rVV10": 195, "r²SCAN": 197, "PBEsol": 172, "LDA": 176, "HSE06": 193}, "C11_GPa": {"r²SCAN+rVV10": 277, "r²SCAN": 277, "PBEsol": 265, "LDA": 277, "HSE06": 281}, "C12_GPa": {"r²SCAN+rVV10": 149, "r²SCAN": 145, "PBEsol": 147, "LDA": 157, "HSE06": 147}, "C13_GPa": {"r²SCAN+rVV10": 132, "r²SCAN": 129, "PBEsol": 131, "LDA": 140, "HSE06": 132}, "C44_GPa": {"r²SCAN+rVV10": 96, "r²SCAN": 95, "PBEsol": 92, "LDA": 96, "HSE06": 98}, "sound_speed_along_c_km_per_s": {"r²SCAN+rVV10": 8.33, "r²SCAN": 8.32, "PBEsol": 7.99, "LDA": 8.08, "HSE06": 8.32}, "gap_eV": {"r²SCAN+rVV10": 3.49, "r²SCAN": 3.52, "PBEsol": 3.06, "LDA": 3.04, "HSE06": 4.37}, "lattice_constants_A": {"r²SCAN+rVV10": [3.327, 5.022], "r²SCAN": [3.329, 5.043], "PBEsol": [3.333, 4.99], "LDA": [3.31, 4.934], "HSE06": [3.328, 5.022]}, "what_explains_them_in_r²SCAN+rVV10": {"c_over_a": 1.51, "mean_u": 0.3999, "least_and_most_buckling_of_a_column_A": [0.25, 0.64], "volume_per_cation_site_A3": 24.07, "density_g_per_cm3": 3.598, "by_element": {"Al": {"coordination": 4.0, "bond_A": 1.915, "bader_charge_e": 2.49, "born_charge_11_33_e": [2.67, 2.75], "shift_against_N_pm_per_MV_per_cm": 0.28, "shift_against_N_pm_per_percent_of_strain": 1.08}, "Sc": {"coordination": 4.0, "bond_A": 2.087, "bader_charge_e": 1.88, "born_charge_11_33_e": [3.01, 3.28], "shift_against_N_pm_per_MV_per_cm": 0.49, "shift_against_N_pm_per_percent_of_strain": 2.2}, "Y": {"coordination": 4.1, "bond_A": 2.215, "bader_charge_e": 1.96, "born_charge_11_33_e": [3.2, 3.37], "shift_against_N_pm_per_MV_per_cm": 0.48, "shift_against_N_pm_per_percent_of_strain": 2.09}, "N": {"coordination": 3.7, "bond_A": 1.97, "bader_charge_e": -2.24, "born_charge_11_33_e": [-2.83, -2.97]}}, "largest_shear_stress_that_the_held_shape_leaves_GPa": 0.7, "effective_polar_frequency_11_33_per_cm": [581, 462], "ions'_part_of_the_permittivity_33": {"linear": 8.54, "between fields of ±1 MV/cm": 8.52}, "with_the_ions_clamped": {"e33_C_per_m2": -0.49, "C33_GPa": 345}, "ions'_part_of_e33_C_per_m2": {"linear": 3.09, "between strains of ±0.5%": 3.1}}}}, "changes": {"from": "AlN with Sc on 33.3% of the cation sites, stress-free", "the wurtzite phase's static permittivity along c": {"r²SCAN+rVV10": 1.01, "r²SCAN": 1.05, "PBEsol": 1.16, "LDA": 1.1, "HSE06": 1.0, "methods_agree_on_the_sign": "yes"}, "the wurtzite phase's e33, in C/m²": {"r²SCAN+rVV10": 0.08, "r²SCAN": 0.09, "PBEsol": 0.1, "LDA": 0.08, "HSE06": 0.09, "methods_agree_on_the_sign": "yes"}, "the wurtzite phase's d33 with its plane clamped, in pm/V": {"r²SCAN+rVV10": 1.28, "r²SCAN": 1.4, "PBEsol": 1.76, "LDA": 1.36, "HSE06": 1.41, "methods_agree_on_the_sign": "yes"}, "the wurtzite phase's thickness coupling kt², in %": {"r²SCAN+rVV10": 0.9, "r²SCAN": 1.2, "PBEsol": 1.4, "LDA": 0.7, "HSE06": 1.2, "methods_agree_on_the_sign": "yes"}, "the wurtzite phase's C33, in GPa": {"r²SCAN+rVV10": -14, "r²SCAN": -16, "PBEsol": -13, "LDA": -11, "HSE06": -15, "methods_agree_on_the_sign": "yes"}}, "r²SCAN+rVV10_structure_of_the_wurtzite_phase": {"cell_A": [[9.98, 0.0, 0.0], [0.0, 11.524, 0.0], [0.0, 0.0, 10.044]], "fractional_positions": {"Al": "0.9985 0.0083 0.0030; 0.1644 0.2386 0.0100; 0.9969 0.1556 0.2525; 0.9938 0.0020 0.5022; 0.1543 0.2449 0.4994; 0.9966 0.1515 0.7526; 0.1598 0.9272 0.2543; 0.9965 0.5015 0.5104; 0.9949 0.6741 0.7551; 0.1607 0.9224 0.7527; 0.3356 0.1685 0.2641; 0.5083 0.4078 0.2670; 0.5113 0.2453 0.5010; 0.3371 0.4940 0.0214; 0.4991 0.7592 0.0010; 0.5090 0.9239 0.2579; 0.5110 0.7570 0.5045; 0.5001 0.9155 0.7462; 0.8367 0.2378 0.0051; 0.6665 0.1610 0.2565; 0.6715 0.9978 0.5051; 0.8337 0.2334 0.5024; 0.6726 0.1548 0.7481; 0.8290 0.9271 0.2569; 0.6712 0.5073 0.5078; 0.8318 0.7548 0.5141; 0.6677 0.6831 0.7475; 0.8370 0.9241 0.7467", "Sc": "0.1646 0.4015 0.2417; 0.9991 0.4921 0.9992; 0.1675 0.7582 0.9817; 0.1634 0.7563 0.5113; 0.3271 0.0013 0.0093; 0.4963 0.2495 0.9965; 0.3347 0.9969 0.4798; 0.3318 0.1561 0.7326; 0.5009 0.4158 0.7275; 0.3401 0.6793 0.2355; 0.3355 0.5024 0.4751; 0.3463 0.6709 0.7514; 0.6654 0.0008 0.9928; 0.8271 0.4029 0.2590; 0.8299 0.7676 0.9857; 0.6629 0.6758 0.2541", "Y": "0.1747 0.4100 0.7529; 0.9957 0.6765 0.2464; 0.8322 0.4022 0.7325; 0.6591 0.5054 0.9894", "N": "0.9953 0.9993 0.1945; 0.1655 0.2231 0.1995; 0.9954 0.1615 0.4404; 0.1486 0.4090 0.4580; 0.0004 0.9953 0.6904; 0.1475 0.2291 0.6850; 0.0016 0.1671 0.9457; 0.1799 0.4046 0.9869; 0.9927 0.4905 0.2023; 0.1747 0.7757 0.1901; 0.9869 0.6641 0.4685; 0.1468 0.9242 0.4406; 0.0031 0.5189 0.7023; 0.1588 0.7580 0.7244; 0.9945 0.6660 0.9489; 0.1524 0.9337 0.9398; 0.3374 0.0047 0.2285; 0.5018 0.2470 0.2118; 0.3338 0.1825 0.4556; 0.5207 0.4091 0.4596; 0.3311 0.9804 0.6909; 0.5182 0.2364 0.6899; 0.3208 0.1682 0.9419; 0.4746 0.4160 0.9347; 0.3490 0.4909 0.2186; 0.5043 0.7739 0.1873; 0.3468 0.6852 0.4491; 0.5211 0.9131 0.4447; 0.3396 0.5095 0.6766; 0.5146 0.7618 0.6900; 0.3467 0.6562 0.9704; 0.4894 0.9113 0.9347; 0.6656 0.0049 0.2031; 0.8323 0.2279 0.1961; 0.6691 0.1600 0.4459; 0.8321 0.4102 0.4776; 0.6656 0.9948 0.6982; 0.8357 0.2127 0.6863; 0.6758 0.1712 0.9369; 0.8364 0.3940 0.9567; 0.6565 0.4962 0.2129; 0.8191 0.7757 0.1918; 0.6725 0.6706 0.4617; 0.8335 0.9182 0.4507; 0.6629 0.5237 0.7017; 0.8348 0.7601 0.7064; 0.6536 0.6906 0.9360; 0.8462 0.9378 0.9326"}}, "run_times": ["one phase's search with PET-MAD, and its r²SCAN+rVV10 relaxations in our DFT code, 2 runs (96 atoms): 153 to 218 s each on 8 vCPUs (AMD EPYC).", "r²SCAN+rVV10 relaxations and responses to fields and strains, for 1 phase, in our DFT code (96 atoms): 653 s on 16 vCPUs (AMD EPYC).", "the phases relaxed again in r²SCAN, in our DFT code, with steps from PET-MAD (96 atoms): 60 s on 8 vCPUs (AMD EPYC).", "r²SCAN relaxations and responses to fields and strains, for 1 phase, in our DFT code (96 atoms): 507 s on 16 vCPUs (AMD EPYC).", "the phases relaxed again in PBEsol, in our DFT code, with steps from PET-MAD (96 atoms): 63 s on 8 vCPUs (AMD EPYC).", "PBEsol relaxations and responses to fields and strains, for 1 phase, in our DFT code (96 atoms): 414 s on 16 vCPUs (AMD EPYC).", "the phases relaxed again in LDA, in our DFT code, with steps from PET-MAD (96 atoms): 62 s on 8 vCPUs (AMD EPYC).", "LDA relaxations and responses to fields and strains, for 1 phase, in our DFT code (96 atoms): 333 s on 16 vCPUs (AMD EPYC).", "HSE06 relaxations and responses to fields and strains, for 1 phase, in our DFT code (96 atoms): 148 s on one H200."]}